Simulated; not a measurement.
{"formula": "Rb2CoCl4", "space_group": "Pnma", "property": "refractive index and optical absorption", "method": {"name": "r²SCAN+U+rVV10 by independent particles, moved to HSE06's gap, without excitons, local fields, phonons or spin–orbit coupling", "program": "dft", "known_error": "We have no test on magnets, and in our tests on 54 other crystals with direct gaps over 1.2 eV, it missed the refractive index measured below the gap by 3% on average."}, "notes": ["In a magnet one shift for all transitions is crude, and those within an ion's own shell, which colour many such crystals, are missing.", "The onsets share the error of HSE06's gap. In our tests on 44 magnetic insulators of 3d metals, HSE06 missed the measured gap, mostly an edge of absorption, by 0.7 eV on average, and was usually too wide.", "The remaining notes are on the crystal's structure and ground state.", "In our tests on five chlorides and bromides, the gap in r²SCAN with a U was up to 1.5 eV too narrow.", "r²SCAN+U+rVV10 can choose the wrong magnetic order, or give one to a crystal that really has none."], "caution": "The crystal's structure or ground state is in some doubt; see the notes after the results.", "structure": {"cell": {"a": 9.249, "b": 7.089, "c": 12.511}, "sites": [["Rb", "4c", 0.019, 0.25, 0.1742], ["Rb", "4c", 0.3724, 0.25, 0.9132], ["Co", "4c", 0.2747, 0.25, 0.5755], ["Cl", "4c", 0.1839, 0.25, 0.4068], ["Cl", "4c", 0.5186, 0.25, 0.5914], ["Cl", "8d", 0.1767, -0.0064, 0.6539]], "relaxed_in": "r²SCAN+U+rVV10 (U = 2.3 eV on Co)", "starting_structure": "a measured one from the Crystallography Open Database"}, "values": {"refractive_index_at_long_wavelengths": 1.64, "electronic_permittivity": 2.68, "refractive_index_at_589_nm": 1.66, "refractive_index_at_589_nm_by_polarisation": {"along a": 1.67, "along b": 1.65, "along c": 1.65}, "birefringence_at_long_wavelengths": 0.018, "birefringence_at_589_nm": 0.019, "abbe_number": 42, "onset_of_direct_absorption_at_1_per_μm_eV": 4.63, "onset_above_band_gap_eV": 0.09, "onset_of_direct_absorption_at_10_per_μm_eV": 4.88, "direct_absorption_at_589_nm_per_μm": 0, "efficiency_of_an_ideal_solar_cell_0.5_μm_thick_by_direct_absorption_percent": 0.0}, "ground_state": {"method": "r²SCAN+U+rVV10", "program": "dft", "energy_above_hull_meV_per_atom": 1, "magnetic_order": "ferrimagnetic", "kind_of_order_is_decided_in_this_method": false}, "notes_on_the_results": {"notes": ["Every transition is moved up by 1.00 eV, which makes the least direct gap 4.59 eV, as in HSE06. The band gap in HSE06 is 4.54 eV, and without phonons nothing is absorbed between the two.", "The transition across r²SCAN+U+rVV10's least direct gap, at Γ, is weak: its Kane energy 2|p|²/m is 0.03 eV, as a mean over polarisations (0.00 along a, 0.08 along b and 0.00 along c). The first transition at that point whose mean Kane energy is 1 eV or more lies 1.49 eV higher.", "Some polarisation reaches 1 per μm at 4.61 eV, and at 4.73 eV all of them do, a spread of 0.12 eV. By axis, it is first reached at 4.73 eV along a, 4.61 eV along b and 4.64 eV along c.", "Up to 12 eV, the mean ε₂, smoothed, has 6 peaks, of which the lowest in energy and the most prominent are 0.51 at 4.9 eV, 0.85 at 5.8 eV, 2.0 at 8.2 eV and 3.4 at 10.6 eV.", "The remaining notes are on the crystal's structure and ground state.", "An atom of Co has a shortest bond of 2.26 Å, against 2.08 in the starting structure.", "The magnetic order is undecided, since the lowest states are too close to rank with confidence.", "The gap depends on the order: in r²SCAN+U+rVV10 and on the same k-points, another state, with opposed spins and no net moment, has a gap that is 0.07 eV wider."]}, "run_times": {"this_property": ["HSE06 single point with band energies (28 atoms, 8 k-points, bands at 5 k-points, spin-polarised): 2.6 min on 32 vCPUs (AMD EPYC).", "r²SCAN+U+rVV10 single point with independent-particle optics, 2 runs (28 atoms, 48 k-points, spin-polarised): 3.7 min (1 k-point for the optics, 90 empty bands) and 52 min (164 empty bands) on 16 vCPUs (AMD EPYC).", "Together these used 16 vCPU-hours."]}}